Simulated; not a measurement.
{"material": "amorphous Ta₆₂Si₃₈ oxide", "nominal_atomic_percent": {"O": 69.79, "Si": 11.48, "Ta": 18.73}, "how_its_cells_were_made": "The learned potential PET-MAD-S 1.6 cooled 6 melts of about 96 atoms (starting temperature 4200 to 4500 K) at 93 to 99 K/ps, with its pressure corrected to DFT's, to 45% of their starting temperature, and then to 300 K in a few ps. VASP, in r²SCAN+rVV10 without spin, then relaxed each glass's atoms and volume at 0 K. Springs kept the hot anions from pairing. So fast a quench leaves more disorder than a real glass has, and the composition may really crystallise or unmix.", "cell": "Number 3 of 6. One cell's values scatter about the glass's.", "atoms_in_the_cell": {"O": 67, "Si": 11, "Ta": 18}, "structure": {"method": "A learned potential's quench, last relaxed in r²SCAN+rVV10 by our DFT code.", "cubic_cell_side_angstrom": 11.217, "positions_angstrom": {"O": [[0.46, 3.33, 10.74], [4.68, 7.52, 5.28], [7.42, 1.56, 6.02], [9.59, 7.13, 10.57], [0.8, 8.29, 0.3], [8.61, 3.61, 10.06], [5.33, 9.09, 8.84], [6.55, 3.52, 1.92], [7.71, 8.1, 1.14], [3.11, 8.43, 1.56], [6.79, 10.21, 10.93], [1.26, 3.05, 5.77], [3.81, 9.97, 6.42], [10.48, 7.61, 7.58], [0.18, 6.0, 4.28], [7.99, 6.06, 8.23], [2.72, 11.08, 1.69], [1.78, 6.15, 1.5], [9.97, 4.94, 0.89], [5.36, 8.07, 0.05], [3.81, 4.47, 6.37], [5.61, 1.08, 2.02], [6.26, 5.42, 6.3], [1.37, 3.41, 8.19], [7.99, 8.96, 8.85], [1.03, 0.73, 9.35], [8.03, 0.13, 2.42], [10.34, 2.24, 8.3], [7.78, 3.49, 4.28], [1.11, 10.9, 5.61], [9.93, 1.17, 10.91], [6.16, 3.4, 8.82], [8.06, 5.6, 2.66], [10.17, 10.07, 1.15], [5.51, 0.83, 9.18], [9.26, 2.44, 1.77], [8.81, 3.81, 6.75], [6.15, 11.12, 4.37], [8.29, 0.39, 8.9], [10.37, 0.11, 3.71], [5.92, 9.72, 2.14], [8.69, 6.42, 5.65], [2.89, 7.07, 10.48], [5.46, 5.82, 9.51], [9.97, 2.22, 5.41], [11.04, 5.22, 6.81], [8.47, 10.42, 5.41], [10.2, 7.55, 2.04], [2.7, 1.9, 0.15], [3.47, 1.39, 6.45], [3.2, 9.8, 3.9], [3.99, 7.4, 7.8], [5.74, 5.13, 3.71], [0.95, 9.28, 2.68], [2.76, 1.27, 3.88], [3.03, 5.54, 4.08], [1.35, 3.51, 2.73], [10.67, 8.62, 5.2], [10.51, 9.82, 9.65], [3.89, 2.98, 2.12], [10.35, 10.98, 7.24], [6.85, 7.92, 6.7], [6.35, 10.49, 6.97], [0.46, 1.3, 1.79], [5.28, 2.65, 11.09], [3.6, 2.67, 8.92], [7.45, 5.65, 11.15]], "Si": [[6.45, 9.02, 0.78], [11.09, 8.81, 1.56], [7.1, 11.21, 5.7], [5.14, 2.36, 9.52], [2.16, 7.49, 0.65], [8.41, 2.76, 5.58], [5.31, 2.57, 1.5], [2.53, 9.68, 2.44], [6.46, 11.14, 2.74], [7.44, 6.43, 6.72], [7.1, 4.41, 3.14]], "Ta": [[8.82, 6.53, 1.15], [10.49, 6.78, 5.83], [4.57, 7.4, 9.68], [2.77, 3.04, 6.89], [10.38, 10.46, 5.41], [1.49, 5.26, 3.13], [5.06, 8.67, 6.87], [9.87, 3.21, 0.17], [6.74, 10.59, 9.07], [10.22, 0.45, 9.09], [7.23, 4.86, 9.51], [9.64, 8.27, 9.15], [4.71, 5.68, 5.14], [2.3, 1.73, 2.08], [1.75, 2.32, 9.86], [2.85, 11.15, 5.22], [10.78, 3.32, 6.84], [9.88, 0.57, 1.95]]}}, "density": {"method": "The volume that VASP's r²SCAN+rVV10 gave after the learned potential's quench.", "known_error": "It was 4% from the measured density (root mean square) in 45 oxide glasses and dense films.", "g_per_cm3": 5.46}, "thermal_conductivity": {"method": "Calculated by the harmonic theory of Allen and Feldman, in r²SCAN+rVV10 without spin, by our plane-wave PAW DFT code. That relaxed the cell's atoms again at its volume, to 0.003 eV/Å, and found its force constants by perturbation theory, at 500 eV and Γ. They were interpolated to 4×4×4 wavevectors, with the long-ranged forces of the Born charges. A mode's diffusivity sums its couplings to the others by the heat flux, and we gave that sum's delta function a Gaussian's standard deviation of 1.3 meV, which is four spacings of the lower half of the modes. The modes have Bose–Einstein statistics, and the structure is frozen at every temperature. Anharmonicity, the long free paths of sound waves, any electrons' heat and a film's interfaces are left out.", "known_error": "It usually reads low, and it failed its check on films. For about 55 bulk oxide glasses at room temperature, it gave a median 0.8 of the measured value, and 0.65 to 1.1 for eight in ten. About a quarter of those were measured as diffusivities, which we multiplied by our own heat capacities. For 19 oxide and nitride films the median was 0.8 too, but that range was 0.5 to 1.6, and it predicted the changes between one laboratory's films no better than assuming none. In–Zn and In–Ga–Zn oxides read 0.45 to 0.75, and no oxide of Hf or Zr could be checked. Other temperatures are nearly unchecked, and the cold values can be much lower still, as Si₃N₄'s was at 100 K.", "at_300_k_w_per_m_k": 0.612, "along_x_y_and_z_at_300_k_w_per_m_k": [0.601, 0.649, 0.587], "by_temperature_w_per_m_k": {"100 K": 0.338, "150 K": 0.443, "200 K": 0.516, "250 K": 0.57, "300 K": 0.612, "400 K": 0.672, "500 K": 0.71, "600 K": 0.734}}, "dielectric_response": {"method": "Perturbation theory in r²SCAN+rVV10 by our DFT code, on a shifted 2×2×2 mesh, with the ions' part from the harmonic modes at Γ. One soft mode can dominate that part in a cell.", "known_error": "These weren't themselves checked against measurements. In 356 oxide cells both constants were a median 2% above those of a method in VASP, whose static constant erred by about 25% against measured oxides. That one was 1.6 to 1.8 times too high for five of nine films with much La or Zr, and only 0.4 to 0.6 of the four highest measured constants, those of Nb₂O₅, SrTa₂O₆, LaLuO₃ and a bismuth borate.", "electronic_dielectric_constant": 3.36, "static_dielectric_constant": 11.3, "mean_born_charges_e": {"O": -2.19, "Si": 3.71, "Ta": 5.87}}, "run_times": ["r²SCAN+rVV10 relaxation, perturbation theory with a field and Allen–Feldman sums in our DFT code (96 atoms): 503 s on 16 vCPUs (AMD EPYC)."]}